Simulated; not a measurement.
{"formula": "Ca8Ga2Si", "space_group": "C2/m", "property": "orbital make-up of the electronic states", "method": {"name": "r²SCAN, with Löwdin's projections of the states", "program": "our DFT code", "known_error": "In our tests on 61 crystals, our DFT code and VASP agreed within 0.05 eV on a centre and 1 point on a share nine times in ten, but another choice of orbitals often changes a share by 10 to 60% of itself, and typically moves a centre by 0.1 eV, or by 0.3 for an early metal's d and 0.7 for a metal's p."}, "notes": ["Our DFT code projects the states on free atoms' orbitals, made orthogonal by Löwdin's method, and our own script averages over energy, so counts and shares are approximate.", "A shell's centre is the mean energy of the middle 80% of its filled states, over all its element's atoms, and its marks are the means around their 10% and 90% points. Its count includes its share of the bonds, so a formally empty shell has one too.", "Energies are from the Fermi level, and states are counted down to −17 eV. A shell may have gaps between its marks, so its centre is a mean and needn't be a level. Weight in a distant band can pull a mark far out, and the centre too.", "Densities of states are of both spins, and are converged to about 5%, except beside narrow peaks and in dips. Those at the Fermi level are averaged over about 0.1 eV, so beside a steep edge they take in its tail.", "The rest of the states lies in shells that aren't named, such as most elements' outer s, or in no orbital, as between the atoms. Most metals' empty p shells aren't projected on, so their neighbours' counts and shares take in part of that weight.", "The empty d shell of Ca is projected on for the shares, and not for the counts.", "The d shell of Ca is wide enough to take in part of the neighbours' states, so its weight at the Fermi level can be too high."], "caution": "The crystal's structure or ground state is in some doubt; see the notes after the results.", "values": {"filled_shells": {"Ga 4s": {"electrons_per_atom": 1.6, "centre_eV": -5.96, "lower_mark_eV": -6.4, "upper_mark_eV": -3.9}, "Ga 4p": {"electrons_per_atom": 3.8, "centre_eV": -1.29, "lower_mark_eV": -2.6, "upper_mark_eV": -0.7}, "Si 3p": {"electrons_per_atom": 4.3, "centre_eV": -1.92, "lower_mark_eV": -2.9, "upper_mark_eV": -1.0}}, "states_at_the_fermi_level_per_eV_per_atom": 0.38, "mean_states_per_eV_per_atom_in_ranges_from_the_fermi_level": {"−1.5 to 0 eV": 0.61, "−0.3 to 0 eV": 0.28, "0 to 0.3 eV": 0.44, "0 to 1.5 eV": 0.86}, "shares_at_the_fermi_level_percent": {"Ca 3d": 66, "Ga 4p": 8, "Si 3p": 4, "Ga 4s": 1, "the rest": 22}, "states_at_the_fermi_level_per_eV_per_atom_of_its_element": {"Ca 3d": 0.34, "Ga 4s": 0.018, "Ga 4p": 0.17, "Si 3p": 0.15}}, "structure": {"cell": {"a": 18.584, "b": 5.221, "c": 7.268, "beta": 109.15}, "sites": [["Ca", "4i", 0.0951, 0, 0.4373], ["Ca", "4i", 0.1645, 0, 0.9594], ["Ca", "4i", 0.2919, 0, 0.6886], ["Ca", "4i", 0.4714, 0, 0.2066], ["Ga", "4i", 0.3201, 0, 0.3002], ["Si", "2a", 0, 0, 0]], "relaxed_in": "r²SCAN", "starting_structure": "a calculated one from the Alexandria database"}, "ground_state": {"method": "r²SCAN", "program": "our DFT code", "energy_above_hull_meV_per_atom": 40, "magnetic_order": "ferromagnetic"}, "notes_on_the_results": {"notes": ["Within 1.5 eV of the Fermi level the density of states, per eV and atom and averaged over about 0.1 eV, is highest (1.24) at −0.80 eV. It stays above half of that from −1.28 to −0.63 eV. Within 1.5 eV of the Fermi level it is lowest (0.25) at −0.25 eV.", "The remaining notes are on the crystal's structure and ground state.", "DFT often gives a metal weak moments that the real one lacks, so this one's may not be real."]}, "run_times": {"this_property": ["Our DFT code, r²SCAN single point with density of states, 4 runs (11 atoms, 245 k-points, 1,690-point k-mesh for the density of states, spin-polarised): 2.6 to 3.7 min each on 16 vCPUs (AMD EPYC), summing to 12 min.", "Of these, the runs added for the analysis of the shells (methods run: r²SCAN) used 1.7 vCPU-hours.", "Of these, the runs added for the analysis of the Fermi level (methods run: r²SCAN) used 97 vCPU-minutes.", "A calculation may also rest on runs that weren't added for it."]}}